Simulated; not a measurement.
{"formula": "Hf3NbS8", "space_group": "R-3m", "property": "relaxed structure and formation energy", "method": {"name": "r²SCAN+rVV10", "program": "dft", "known_error": "On layered crystals in our tests, it missed measured formation enthalpies by 0.08 eV per atom and volumes by 1.9% on average. Its competing phases and elements may have used any of our builds. Put on one zero, their energies agreed within 0.13 meV per atom in nine of ten, but about one magnetic run in fifty ended in another state."}, "notes": ["The values with spin–orbit coupling rest on a further run, with no atom moved and the spins started along c. All the others leave it out.", "The hull is built from a list of measured and predicted phases of these elements, in the same method. Most of those were relaxed by a learned potential and then loosely by DFT, which in a few left the potential's cell as it was.", "In our tests the cohesive energies of 22 transition metals missed by 0.4 eV per atom on average, and a compound carries its elements' errors in proportion.", "The states at the Fermi level are averaged over about 0.1 eV.", "A label such as S1 counts that element's sites, in the structure's order.", "The formation energy is relative to hcp Hf, bcc Nb and orthorhombic S₈.", "Our list of phases has no other structure of this formula, so none was compared."], "caution": "Some of these results are doubtful; see the notes after them.", "structure": {"cell": {"a": 7.155, "c": 17.963}, "sites": [["Hf", "9d", 0.5, 0, 0.5], ["Nb", "3b", 0, 0, 0.5], ["S", "6c", 0, 0, 0.248], ["S", "18h", 0.164, 0.836, 0.5809]], "relaxed_in": "r²SCAN+rVV10", "before_relaxation": {"source": "a calculated one from the Alexandria database", "space_group": "C2/m", "cell": {"a": 12.399, "b": 7.155, "c": 8.005, "beta": 121.96}, "sites": [["Hf", "2a", 0, 0, 0], ["Hf", "4e", 0.25, 0.25, 0], ["Nb", "2b", 0, 0.5, 0], ["S", "4i", 0.241, 0, 0.2177], ["S", "4i", 0.2622, 0, 0.7832], ["S", "8j", 0.0081, 0.2541, 0.7832]]}}, "values": {"formation_energy_eV_per_atom": -1.609, "energy_above_hull_meV_per_atom": 52, "cohesive_energy_eV_per_atom": 5.9, "band_gap_eV": 0.0, "states_at_fermi_level_per_eV_per_atom": 0.18, "unenhanced_sommerfeld_coefficient_mJ_per_K2_per_mol_of_atoms": 0.43, "density_g_per_cm3": 5.54, "volume_Å3_per_atom": 22.12, "magnetic_order": "antiferromagnetic", "kind_of_order_is_decided_in_this_method": true, "net_moment_μB_per_formula_unit": 0.0, "formation_energy_with_spin_orbit_eV_per_atom": -1.607, "band_gap_with_spin_orbit_eV": 0.0, "states_at_fermi_level_with_spin_orbit_per_eV_per_atom": 0.18, "dimensions_of_bonding": 2, "is_polar": false, "nearest_neighbours_Å": {"Nb–S": 2.5, "Hf–S": 2.53}, "neighbours": {"Hf": "6 S (2 at 2.53 and 4 at 2.54 Å) [HfS₆ octahedron]", "Nb": "6 S at 2.50 Å [NbS₆ octahedron]", "S1": "3 Hf at 2.53 Å", "S2": "1 Nb at 2.50 Å and 2 Hf at 2.54 Å"}, "shortest_distances_of_other_pairs_Å": {"Hf–Hf": 3.58, "Hf–Nb": 3.58}, "lowest_mixture_of_other_formulas": [{"formula": "HfS2", "space_group": "P-3m1", "share_of_atoms": 0.75, "formation_energy_eV_per_atom": -1.806, "structure_is_from": "the Materials Project"}, {"formula": "NbS2", "space_group": "P6_3/mmc", "share_of_atoms": 0.25, "formation_energy_eV_per_atom": -1.225, "structure_is_from": "the Materials Project"}], "energy_above_that_mixture_meV_per_atom": 52}, "notes_on_the_results": {"notes": ["DFT reaches this structure both by itself and after a learned potential has taken the relaxation's first steps. No distortion of lower symmetry was looked for, except any that an order of spins or orbitals brings, so the crystal may be unstable against one.", "The crystal's relaxation began in space group C2/m with 12 atoms in the primitive cell, and ended within 0.03 Å of the higher symmetry of space group R-3m.", "Through its 6 S, Hf shares edges with 4 Hf and 2 Nb. Through its 6 S, Nb shares edges with 6 Hf.", "The strongest bonds, judged by their lengths, form layers, and the shortest contact between those is S–S at 3.68 Å.", "DFT often gives a metal weak moments that the real one lacks, so this one's may not be real.", "Its Fermi level lies about 0.4 eV above a gap of about 0.6 eV, with 2 electrons between them for every 24 atoms."]}, "run_times": {"relaxation_and_ground_state": ["The learned potential PET-MAD, first guess at the structure, which DFT may not use (12 atoms): 15 s on 4 vCPUs (AMD EPYC).", "r²SCAN+rVV10 single point, 2 runs (12 atoms, 36 k-points, spin-polarised): 19 to 20 s each on 4 vCPUs (AMD EPYC).", "r²SCAN+rVV10 single point, 13 runs (light settings): from 6 s (12 atoms, 5×5×5 k-mesh) to 84 s (24 atoms, 64 k-points, spin-polarised) on 16 vCPUs (AMD EPYC), summing to 5.3 min.", "r²SCAN+rVV10 relaxation, 9 runs: from 12 s (12 atoms, 60 k-points, spin-polarised, 2 steps) to 45 s (24 atoms, 192 k-points, spin-polarised, 2 steps) on 16 vCPUs (AMD EPYC), summing to 4.7 min.", "r²SCAN+rVV10 single point (24 atoms, 64 k-points, spin-polarised, light settings): 60 s on 16 vCPUs (AMD EPYC).", "r²SCAN+rVV10 single point with band energies (24 atoms, 192 k-points, bands at 149 k-points, spin-polarised): 81 s on 16 vCPUs (AMD EPYC).", "r²SCAN+rVV10 single point with density of states, 2 runs (24 atoms, 32 k-points, 256-point k-mesh for the density of states, spin-polarised): 39 to 41 s each on 16 vCPUs (AMD EPYC).", "r²SCAN+rVV10+SOC single point with density of states (24 atoms, 32 k-points, 256-point k-mesh for the density of states): 1.7 min on 16 vCPUs (AMD EPYC).", "Together these used 4.2 vCPU-hours."]}}